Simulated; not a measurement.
{"formula": "C4H12Cl3CuN2", "space_group": "C2/c", "property": "spin–orbit splittings at the band edges", "method": {"name": "r²SCAN with spin–orbit coupling", "program": "dft", "known_error": "In our tests on 11 semiconductors with no atom heavier than tellurium, r²SCAN's split-off energies were typically 5% under the measured ones (in Carrier and Wei, arXiv:cond-mat/0403409), while its gaps are usually too narrow, and its spin splittings have had only one test against measurement (Sakano et al., arXiv:1205.3005)."}, "notes": ["The bands, and so the gap, were made self-consistent with spin–orbit coupling, with no atom moved.", "The crystal has an inversion, which with time reversal keeps every level twofold, so no band's spins are split.", "Coordinates of k are in the reciprocal axes of the conventional cell.", "The remaining notes are on the crystal's structure and ground state.", "r²SCAN binds monovalent Cu in halides too weakly against divalent Cu and the metal, by 0.3 to 0.5 eV for each Cu atom in our tests against measurement. So it makes the real CuCl, CuBr and CuI unstable, and halides with less Cu too stable.", "r²SCAN+rVV10 puts Cu's and Ag's filled d levels too high, so such a compound's gap is typically 0.6 to 1.1 eV too narrow, and can close."], "structure": {"cell": {"a": 10.824, "b": 6.694, "c": 12.05, "beta": 95.72}, "sites": [["N", "8f", 0.1934, 0.193, 0.3922], ["H", "8f", 0.0735, 0.1991, 0.518], ["H", "8f", 0.1174, 0.0442, 0.9767], ["H", "8f", 0.1211, 0.1963, 0.3298], ["H", "8f", 0.1686, 0.4936, 0.4325], ["H", "8f", 0.2196, 0.0506, 0.6643], ["H", "8f", 0.2609, 0.098, 0.3656], ["Cu", "4e", 0, 0.5642, 0.25], ["C", "8f", 0.1503, 0.1068, 0.4957], ["C", "8f", 0.2449, 0.3979, 0.412], ["Cl", "4e", 0, 0.8878, 0.25], ["Cl", "8f", 0.1056, 0.3666, 0.1405]], "relaxed_in": "r²SCAN+rVV10", "starting_structure": "a measured one from the Crystallography Open Database"}, "values": {"r²SCAN_gap_without_the_coupling_eV": 3.29, "r²SCAN_gap_with_the_coupling_eV": 3.25, "valence_top_at": "zone-boundary point k = (1, 0, 0)", "conduction_bottom_at": "Γ", "valence_spin_splitting_meV": 0, "valence_spin_splitting_coefficient_α_eV_Å": 0, "conduction_spin_splitting_meV": 0, "conduction_spin_splitting_coefficient_α_eV_Å": 0}, "ground_state": {"method": "r²SCAN+rVV10", "program": "dft", "energy_above_hull_meV_per_atom": 105, "magnetic_order": "none"}, "notes_on_the_results": {"notes": ["Without the coupling, the valence edge at the zone-boundary point k = (1, 0, 0) has three levels within 113 meV. With it, the second pair of levels there lies 37 meV lower than the first, and the third 190 meV lower. The closest fit to one threefold level has a split-off energy of 150 meV. That doesn't count as a value, since without the coupling another level lies only 22 meV beyond them, and may be among those pairs.", "Without the coupling, the conduction edge isn't a threefold level that lies clear of the other bands, so it gets no split-off energy."]}, "run_times": {"this_property": ["r²SCAN single point (44 atoms, 24 k-points): 15 s on 4 vCPUs (Intel Xeon).", "r²SCAN single point (44 atoms, 96 k-points): 10 s on 16 vCPUs (AMD EPYC).", "r²SCAN single point with band energies, 2 runs (44 atoms, 24 k-points): 7 s (bands at 10 k-points) and 8 s (bands at 42 k-points) on 16 vCPUs (AMD EPYC).", "r²SCAN+SOC single point with band energies (44 atoms, 24 k-points, with a search for the band edges over many further k-points): 17 s on 16 vCPUs (AMD EPYC).", "Together these used 12 vCPU-minutes."]}}